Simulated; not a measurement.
{"formula": "Sb2O3", "space_group": "Pccn", "property": "point defect", "of": {"defect": "interstitial Sb"}, "method": {"name": "HSE06 supercell at one k-point, with the atoms held where r²SCAN left them after a search in PBEsol, and corrected for its size", "program": "VASP 6.6.1, with our DFT code for the band gap and the permittivities, and pydefect 0.10.1 for the correction", "known_error": "This sort of defect wasn't checked systematically, but donors' levels deeper than 0.1 eV were 0.3 eV from measured ones on average, and anion vacancies' 0.5 eV."}, "notes": ["Charges from +3 to −1 were calculated, in a supercell of 80 atoms whose images lie 10.9 Å apart. There, at one mean-value k-point, away from Γ, VASP relaxed 22 defect structures with PBEsol, and then, with r²SCAN, the best at each charge that the defect held. A relaxation stops, often at its first step in the second functional, once it is predicted to gain under 4 meV more in the first or 8 meV in the second, and that gain is counted. One that runs out of steps may have up to 50 meV left. The size correction (after Kumagai and Oba) uses a static permittivity taken as 13 to over 200 by axis. In our DFT code's perturbation theory with r²SCAN a polar vibration is too near zero in frequency to fix the permittivity, and that vibration is taken as real and very soft.", "The search stops at a charge of +3, though the defect has more electrons to lose. So a level may be missing where the Fermi level is low.", "Only its likeliest places were calculated, so a lower one may have been missed. Only the nearest neighbours are listed, so longer bonds may be left out.", "The remaining notes are on the crystal's structure and ground state.", "The gap in r²SCAN is typically 20 to 30% too narrow, by our tests."], "caution": "Some of these results are doubtful; see the notes after them.", "structure": {"cell": {"a": 5.029, "b": 12.519, "c": 5.438}, "sites": [["Sb", "8e", 0.0465, 0.1274, 0.1786], ["O", "4c", 0.25, 0.25, 0.5247], ["O", "8e", 0.152, 0.0592, 0.8567]], "relaxed_in": "r²SCAN", "starting_structure": "a measured one from the Crystallography Open Database"}, "values": {"host_band_gap_eV": 3.19, "stable_charges": null, "transition_levels": [{"charges": "+3/+1", "above_valence_band_eV": 1.9, "below_conduction_band_eV": 1.29}, {"charges": "+1/-1", "above_valence_band_eV": 2.26, "below_conduction_band_eV": 0.93}]}, "ground_state": {"method": "r²SCAN", "program": "our DFT code", "energy_above_hull_meV_per_atom": 0, "magnetic_order": "none"}, "notes_on_the_results": {"notes": ["VASP then ran HSE06 on five of the defect's structures and on the perfect cell, with the atoms held. Those are the states that were stable in r²SCAN or might become so, and the hybrid hasn't tested any other charge. The valence-band top is the perfect cell's highest level, moved by r²SCAN's step from its k-point to the true top, and the gap of 3.2 eV is HSE06's by our DFT code. These values leave out spin–orbit coupling, which hardly changes the ground state's gap.", "The study in r²SCAN has these doubts. A separate search, for the crystal's doping limits, found this defect lower, with a formation energy at the valence-band top of −4.03 eV at a charge of +5 and −2.98 eV at +4. So which charges are stable isn't settled, nor is any level or energy that this undercuts. The hybrid ran only on its structures, so a level beside a charge of +5 and +4 isn't settled here either.", "As the Fermi level rises through the gap, the defect's charge seems to go from +3 to +1, then −1. (+3/+1) lies 1.90 eV above the valence-band top and 1.29 eV below the conduction-band bottom. It takes more than one electron at once (negative U), and there the charge +2 lies 0.54 eV higher. (+1/−1) lies 2.26 eV above the valence-band top and 0.93 eV below the conduction-band bottom. It takes more than one electron at once (negative U), and there the charge 0 lies 0.56 eV higher.", "Counting from the valence-band top, the study from r²SCAN's energies, in the same gap, has (+3/+1) at 1.90 eV; (+1/−1) at 2.19 eV.", "At a charge of +3, it has 3 O at 2.00 to 2.03 Å, and one O atom has moved 1.1 Å away from it. At a charge of +1, it has 2 O at 2.00 Å, and one Sb atom has moved 1.4 Å away from it. At a charge of −1, it has 1 O at 2.01 Å, and one O atom has moved 2.3 Å off its site.", "At a charge of +3, HSE06 leaves a force of 0.7 eV/Å, net of any in the perfect cell, on an atom, so that state might gain up to some tenths of an eV by relaxing.", "HSE06 often makes so wide a gap too narrow, by a few tenths of an eV or, in the widest, by over 2 eV, so levels may lie further from one edge or both than is given, and one just inside the true gap may be missed.", "Another form of this crystal is 2 meV per atom lower, so this one may be unstable to a distortion that this supercell can't hold.", "The remaining notes are on the crystal's structure and ground state.", "The crystal's relaxation moved far from the starting structure."]}, "run_times": {"this_property": ["Our DFT code, r²SCAN single point, 2 runs (20 atoms): 8 s (36 k-points) and 15 s (120 k-points) on 4 vCPUs (AMD EPYC).", "Our DFT code, HSE06 single point (20 atoms, 36 k-points): 53 s on 16 vCPUs (AMD EPYC).", "Our DFT code, r²SCAN single point with band energies (20 atoms, 64 k-points, bands at 4 k-points): 12 s on 4 vCPUs (AMD EPYC).", "Our DFT code, r²SCAN DFPT Γ-point phonons, permittivity and Born charges with their ground state (20 atoms, 48 k-points, further k-points of its own for the field's response): 69 s on 16 vCPUs (AMD EPYC).", "Our DFT code, r²SCAN DFPT Γ-point phonons with their ground state (20 atoms, 160 k-points): 1.7 min on 16 vCPUs (AMD EPYC).", "pydefect, finite-size charge corrections, 29 runs: 3 to 5 s each on 4 vCPUs, summing to 1.9 min.", "Its runs, timed or not, include those on the perfect crystal, and the semilocal search for the defect's structures."]}}